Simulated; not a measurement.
{"formula": "C2HN3", "space_group": "Cmc2_1", "property": "elastic stiffness", "method": {"name": "r²SCAN, from the stresses under strains of about 1% with the atoms relaxed, at 0 K", "program": "dft", "known_error": "In our tests of r²SCAN on semiconductors and insulators without moments, the bulk modulus was typically 6% from the measured one (167 crystals), and the shear modulus 4%, mostly too high (57)."}, "notes": ["The constants are the independent ones, in Voigt's notation, with x along a and y in the plane of a and b.", "The first three moduli are a polycrystal's, as Hill's means of Reuss's and Voigt's bounds, and they give the sound speeds and the Debye temperature. The hydrostatic bulk modulus is a single crystal's, in the limit of zero pressure. The minimum conductivity is Cahill's estimate of what vibrations alone would carry in the same solid fully disordered, at high temperature, and isn't the crystal's.", "Cahill's estimate counts every atom, as if the stiff vibrations within a molecule carried heat like the rest, so it may be far too high.", "An elastically stable crystal can still have unstable vibrations.", "The remaining notes are on the crystal's structure and ground state.", "The gap in r²SCAN is typically 20 to 30% too narrow, by our tests."], "caution": "The crystal's structure or ground state is in some doubt; see the notes after the results.", "structure": {"cell": {"a": 7.628, "b": 4.489, "c": 4.035}, "sites": [["C", "8b", 0.171, 0.1595, 0], ["H", "4a", 0, 0.3872, 0.2992], ["N", "4a", 0, 0.2814, 0.0748], ["N", "8b", 0.1983, 0.1355, 0.6423]], "relaxed_in": "r²SCAN", "starting_structure": "a calculated one from the Open Quantum Materials Database"}, "values": {"bulk_modulus_GPa": 276, "shear_modulus_GPa": 270, "young_modulus_GPa": 611, "poisson_ratio": 0.13, "elastically_stable": true, "elastic_constants_GPa": {"C11": 620, "C12": 76.4, "C13": 97.7, "C22": 571, "C23": 69.5, "C33": 845, "C44": 333, "C55": 227, "C66": 217}, "density_g_per_cm3": 3.22, "hydrostatic_bulk_modulus_GPa": 273, "bulk_modulus_bounds_GPa": [273, 280], "shear_modulus_bounds_GPa": [264, 275], "universal_anisotropy_index": 0.23, "bulk_over_shear_modulus": 1.02, "young_moduli_along_x_y_z_GPa": [601, 558, 824], "linear_compressibilities_along_x_y_z_per_TPa": [1.29, 1.47, 0.91], "longitudinal_sound_speed_km_per_s": 14.0, "transverse_sound_speed_km_per_s": 9.15, "mean_sound_speed_km_per_s": 10.0, "debye_temperature_K": 1666, "minimum_lattice_thermal_conductivity_W_per_m_K": 5.6}, "measured": ["Measured: bulk modulus 258 GPa (powder, synchrotron X-ray diffraction on decompression).", "Measured: bulk modulus 258 GPa (defect wurtzite)."], "ground_state": {"method": "r²SCAN", "program": "dft", "energy_above_hull_meV_per_atom": 336, "magnetic_order": "none"}, "notes_on_the_results": {"notes": ["The remaining notes are on the crystal's structure and ground state.", "Another structure of this formula, one from the Materials Project in space group P-1, whose strongest bonds, judged by their lengths, form chains, lies 261 meV per atom below the crystal."]}, "run_times": {"this_property": ["r²SCAN relaxation in a fixed cell for the elastic constants, 6 runs (12 atoms, 256 k-points): from 10 s (6 steps) to 17 s (7 steps) on 16 vCPUs (Intel Xeon), summing to 80 s.", "r²SCAN relaxation in a fixed cell for the elastic constants (12 atoms, 256 k-points, 1 step): 11 s on 4 vCPUs (Intel Xeon).", "Together these used 22 vCPU-minutes."]}}